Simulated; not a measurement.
{"material": "amorphous Ge₁₉Te₄₃S₃₈", "nominal_atomic_percent": {"Ge": 19.0, "S": 38.0, "Te": 43.0}, "how_its_cells_were_made": "A learned potential (a NEP) cooled 6 melts of about 100 atoms (starting temperature 1200 K) at 0.7 K/ps, under 0.3 GPa, and another, PET-MAD, annealed them. VASP, in r²SCAN+rVV10 without spin, then relaxed each glass's atoms and volume at 0 K. The melts were cooled under a load, which was chosen to bring six trial glasses near their measured densities. So fast a quench leaves more disorder than a real glass has, and the composition may really crystallise or unmix.", "caution": "Some of these results are doubtful; see the notes after them.", "cell": "Number 6 of 6. One cell's values scatter about the glass's.", "atoms_in_the_cell": {"Ge": 19, "S": 38, "Te": 43}, "structure": {"method": "A learned potential's quench, last relaxed in r²SCAN+rVV10 by our DFT code.", "cubic_cell_side_angstrom": 14.632, "positions_angstrom": {"Ge": [[4.37, 12.51, 8.55], [4.08, 1.1, 9.9], [4.63, 8.96, 8.26], [14.46, 0.49, 13.62], [11.99, 9.66, 14.52], [0.85, 8.45, 3.93], [0.94, 0.17, 10.91], [0.71, 12.51, 8.13], [3.89, 6.75, 9.93], [9.06, 11.71, 9.17], [14.05, 10.27, 5.81], [2.42, 6.79, 2.1], [12.02, 12.85, 7.05], [6.69, 11.03, 6.34], [14.42, 11.91, 0.43], [4.99, 4.06, 11.19], [8.62, 4.25, 5.5], [9.23, 10.01, 12.43], [6.28, 3.54, 8.01]], "S": [[4.71, 10.65, 9.68], [13.8, 1.35, 11.64], [6.01, 13.02, 7.08], [2.7, 12.89, 7.16], [12.92, 10.73, 1.62], [5.04, 9.5, 6.16], [1.19, 13.16, 1.64], [3.79, 7.91, 0.74], [8.44, 10.28, 7.47], [12.16, 11.3, 5.34], [8.02, 11.4, 11.13], [4.5, 13.64, 10.47], [1.89, 14.53, 12.92], [8.06, 3.02, 3.65], [0.92, 10.51, 13.82], [13.82, 8.08, 5.37], [4.54, 2.01, 11.88], [6.91, 4.21, 10.08], [2.75, 7.3, 4.25], [2.65, 7.93, 8.52], [6.92, 11.25, 4.08], [1.08, 10.63, 4.33], [11.3, 7.7, 0.63], [0.37, 7.66, 1.9], [5.92, 7.44, 9.27], [8.23, 2.81, 7.18], [13.1, 13.39, 13.97], [14.09, 13.84, 6.92], [0.14, 10.36, 7.93], [3.57, 7.34, 12.08], [5.32, 1.5, 8.14], [1.94, 1.32, 9.29], [0.56, 12.67, 10.34], [10.22, 11.01, 14.14], [2.64, 4.57, 2.0], [5.26, 4.95, 6.71], [10.82, 4.45, 5.34], [3.36, 4.6, 9.78]], "Te": [[10.5, 0.19, 6.06], [0.51, 5.76, 13.25], [9.22, 11.43, 3.37], [8.58, 14.23, 8.78], [8.93, 4.94, 0.14], [3.93, 1.09, 0.98], [11.99, 0.85, 3.78], [10.75, 0.12, 10.49], [6.33, 2.37, 0.4], [5.06, 2.61, 4.75], [11.59, 11.31, 9.29], [3.12, 11.65, 1.8], [0.17, 4.22, 8.75], [12.83, 2.65, 7.78], [10.72, 3.21, 1.56], [4.02, 11.54, 13.83], [9.28, 14.12, 2.59], [5.33, 9.04, 2.27], [6.56, 12.14, 14.53], [13.7, 2.82, 5.04], [9.91, 8.02, 5.05], [7.39, 8.28, 13.1], [13.54, 9.69, 12.42], [9.67, 14.36, 14.46], [12.75, 4.09, 14.31], [4.86, 5.65, 13.28], [10.82, 5.88, 3.38], [7.19, 14.56, 13.27], [11.18, 6.25, 13.12], [14.5, 2.06, 1.04], [2.68, 3.33, 5.95], [6.82, 4.59, 2.28], [9.54, 5.94, 8.87], [7.66, 7.95, 1.15], [11.76, 7.14, 7.66], [2.09, 3.91, 14.31], [10.96, 8.83, 10.96], [4.42, 0.21, 3.55], [7.54, 6.61, 5.71], [9.72, 2.33, 11.77], [1.34, 1.27, 4.67], [13.65, 6.59, 9.65], [11.18, 4.42, 10.61]]}}, "density": {"method": "The volume that VASP's r²SCAN+rVV10 gave after the learned potential's quench.", "known_error": "It was about 4% under the measured density in 32 chalcogenide glasses and films.", "g_per_cm3": 4.29}, "thermal_conductivity": {"method": "Calculated by the harmonic theory of Allen and Feldman, in r²SCAN+rVV10 without spin, by our plane-wave PAW DFT code. That relaxed the cell's atoms again at its volume, to 0.003 eV/Å, and found its force constants by perturbation theory, at 300 eV and Γ. They were interpolated to 4×4×4 wavevectors, with the long-ranged forces of the Born charges. A mode's diffusivity sums its couplings to the others by the heat flux, and we gave that sum's delta function a Gaussian's standard deviation of 0.42 meV, which is four spacings of the lower half of the modes. The modes have Bose–Einstein statistics, and the structure is frozen at every temperature. Anharmonicity, the long free paths of sound waves, any electrons' heat and a film's interfaces are left out.", "known_error": "It usually reads low, and it failed its check on changes. For about 35 chalcogenide glasses and films at room temperature, it gave a median of about 0.75 of the measured value, and 0.6 to 1.15 for eight in ten. Most bulk selenides read about 0.7, as did Ge₂Sb₂Te₅, the best-measured film, while one laboratory's films and two Te-rich glasses mostly read high. It followed the changes among bulk Ge–Ga–Se glasses, but among like tellurides it did worse than assuming none. Other temperatures are unchecked, and many such glasses soften or crystallise below 600 K.", "at_300_k_w_per_m_k": 0.146, "along_x_y_and_z_at_300_k_w_per_m_k": [0.146, 0.161, 0.132], "by_temperature_w_per_m_k": {"100 K": 0.13, "150 K": 0.138, "200 K": 0.142, "250 K": 0.145, "300 K": 0.146, "400 K": 0.148, "500 K": 0.148, "600 K": 0.149}}, "dielectric_response": {"method": "Perturbation theory in r²SCAN+rVV10 by our DFT code, on one shifted k-point, with the ions' part from the harmonic modes at Γ. One soft mode can dominate that part in a cell.", "known_error": "These weren't checked against measurements, and defect levels in a quenched cell's gap can inflate them. In 99 chalcogenide cells the electronic constant was a median 6% above that of a method in VASP, and the static one 9%. In this cell, the program warned that the k-points may be too few for this response.", "electronic_dielectric_constant": 9.68, "static_dielectric_constant": 19.6, "mean_born_charges_e": {"Ge": 2.74, "S": -1.7, "Te": 0.29}}, "notes_on_the_results": {"caution": ["Some or all of this glass's cells have partly unmixed, into domains about as wide as a cell. So the values can depend on the cell's size, and needn't be a uniform glass's. "]}, "run_times": ["r²SCAN+rVV10 relaxation, perturbation theory with a field and Allen–Feldman sums in our DFT code (100 atoms): 833 s on 16 vCPUs (AMD EPYC)."]}